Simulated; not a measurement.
{"film": "amorphous In–Ga–Zn oxide (In:Ga:Zn = 4:1:1)", "defect": "one added H", "series": "Added H atoms in amorphous In–Ga–Zn oxide (In:Ga:Zn = 4:1:1), from site to site", "method": "Plane-wave PAW DFT in our DFT code, at the one k-point (¼, ¼, ¼) and at the film's own fixed lattice. r²SCAN found the structures, with the middle of a smooth cutoff at 330 eV in the searches and then at 540 eV. HSE06, DD-PBE0 and HISS are single points at those structures, at 510 eV. DD-PBE0 has 1/ε∞ = 0.257 of exact exchange, by the film's calculated ε∞, and HISS is a double range-separated hybrid. An even number of electrons was relaxed without spin, and then tested for a lower magnetic state in r²SCAN, but in the hybrids only at saddles with a narrow gap. \"HSE06, relaxed\" is no single point, but has each structure converged again in HSE06. At each charge DFT relaxed starting structures about the site, and for a full shell that stayed there a learned potential proposed more. The lowest form at the site was taken, which needn't be the lowest in the cell. Where hops were searched, it then settled, step by step, into any lower minimum that it reaches with its electrons kept, either over less than 0.2 eV or, if that minimum is no hop away, by a way no higher than its lowest hop. Values are for the settled form unless they say otherwise. H was searched throughout one sphere, of radius 3.5 Å about an O, so its forms lie at different places. At +1 it's a hydroxyl. At −1 it was searched as H⁻ on metal, and separately as a hydroxyl beside two electrons that metals trap within 4.2 Å of the H, and a level takes the lower of those in each method unless it says otherwise. That second search mostly began by drawing two metals together as the O between them made way. It had no learned potential, hops or settling, so how fast its form arises is unknown, and charge 0 wasn't started from it. A hop moves an O or H by over 1.5 Å to another site, or changes what an H is bonded to. It keeps any trapped electrons at every minimum and saddle on its way, and in r²SCAN has a barrier back of at least 0.15 eV. Its barrier is r²SCAN's highest saddle over the start, with no zero-point energy or correction for images. Where it has several, those within 0.1 eV of that one were tested too, and some lower ones, as where its prefactor is large. Its rate adds the waiting time over any of them that lengthens the wait by a quarter or more in some method. An untested one may still be the slowest. A rate is along that one way, and counts no time in any minimum but the start. A hop's end may fall further. A single hop may be undone, so these aren't the activation energies of diffusion. Climbing-image nudged elastic bands (NEBs) ran towards the likeliest neighbouring minima. A saddle was sought at each hump, and any that converged was relaxed down both sides, until saddles, or NEBs with no hump, joined the two ends, or a few rounds had run. The lowest hops found are given, with each sort of end in turn. Rates are from harmonic transition-state theory with quantum modes and no thermal expansion, times Skodje and Truhlar's tunnelling factor for a parabolic barrier. A prefactor is one saddle's rate divided by exp(−barrier/kT), so it includes the zero-point energy, which the barrier leaves out. Every method's rate has r²SCAN's prefactor, in which any other mode within 15 cm⁻¹ of zero counts as 15. The modes are the whole cell's, at the lower cutoff. Structures and charges are r²SCAN's. In, Ga and Zn count as bonded to O within 2.65, 2.35 and 2.5 Å, and to H within 2.45, 2.2 and 2.25. A bond to O is broken or made if it passes that by 0.15 Å on both sides. Coordinates are in Å from the O, the vacant site, the H or the middle of two H.", "film's_making": "The film is modelled by 7 cubic, periodic and stoichiometric cells of 174 atoms, with no surface and no hydrogen of their own. A learned potential cooled each from a melt, at 10 K/ps from 1,900 to 700 K, at no pressure. 1 more of this film's cells was dropped for beginning to crystallise. r²SCAN relaxed the cells to zero pressure, though a cube keeps a shear stress of about 1 GPa, and aged them: it put a vacancy (neutral, and +2) or a proton at each O, or a hydride beside each metal atom, relaxed, undid that and relaxed again, and kept any form that was over 0.04 eV lower with no O–O or metal–metal bond. A wider search can still find lower ones. A sputtered or ALD film isn't made so, and its structure may differ.", "known_errors": "At 34 sites r²SCAN's search was repeated with twice the effort and another seed. Of their 50 lowest barriers, 37 stayed within 0.05 eV. The rest moved by a median of 24%, and three several-fold, mostly as the defect began in another form. At the full cutoff and with opposite finite differences, 12 hops' r²SCAN prefactors moved by 0.08 of a decade (root mean square; 20%), but the harmonic approximation itself wasn't tested. Converged again in cells eight times as large, in r²SCAN at the lower cutoff, 61 barriers moved by 0.10 eV (root mean square; 12% of their mean), and most where the defect rearranges the film widely. Nine more had saddles whose filled level lay over r²SCAN's conduction edge or within 0.3 eV of it, and at least four of those ionised. Even with their electrons kept at the defect, the nine fell by 25% on average (17% in HSE06 at those structures), and two by over 75%. At the same structures, 31 r²SCAN barriers differed in VASP by 0.05 eV (root mean square; 6%). Against the RPA at the same structures, 36 barriers of defects with H were on average 12% lower in r²SCAN, and 7 to 8% in HSE06 and DD-PBE0, while HISS's scattered by 12%. For 24 of bare vacancies, the root mean square difference was 5% in HSE06 and DD-PBE0, 10% in r²SCAN and 14% in HISS. ", "lab_check": "We found no measurement of single hops in a film, or of H⁻'s, so only H⁺'s long-range diffusion was tested. For H⁺ in crystalline In₂O₃, HSE06's diffusivity at 450 °C was 6 times the measured one, within our bar of 30 times, but its activation energy was 44% (0.21 eV) too high, which misses our bar of 25%. In amorphous InGaZnO₄, HSE06's diffusivity (a geometric mean of eight cells) was off from four measured ones by a factor of 12 (from the logarithms' root mean square), within the bar of 30, being about 12 times too low at 100 °C and 19 times too high at 400. Its activation energy was 54% (0.44 eV) over the slope through those four, which misses the bar of 25%, and the other methods' were 46 to 68% over. The search was widened after the first comparison, in which HSE06 had a factor of 14 and 61%. The four are from one study, by way of a later paper's figure, of films rich in H whose ratio we took to be 1:1:1, and don't lie on one line: deuterium's slope up to 200 °C is 0.89 eV, and H's from 300 °C is 1.29. In crystalline ZnO, where we set no bar as measured slopes disagree, HSE06's diffusivity at 300 °C was about 85 times two measured ones, which traps may lower. Models of films' anneals and transistors' drift that were built on like calculations have missed their tests against measurements.", "cell": {"atoms": "In48 Ga12 Zn12 O102", "side_Å": 13.23, "film's_density_g/cm³": 6.37}, "site": "cell 2, site 130, an O that was chosen at random, apart from its cell's others", "charges": [{"charge": "+1", "start": {"hydrogen_is": "a hydroxyl", "hydrogen": [{"nearest_O_Å": 0.977, "next_O_Å": 1.9, "between_those_O_Å": 2.87, "nearest_O's_metals": "Zn at 2.01 Å (4 O), In at 2.15 Å (6 O)", "Bader_charge_e": 0.59}]}, "search": "30 relaxations at neighbouring places, 63 NEBs and 71 saddles, after pooling with another search in this cell", "hops": [{"hop": "the proton moves to another O", "saddles_on_the_way": 1, "at_the_highest": "a rearrangement on the way", "H_moves_Å": [1.35], "film's_change": {"furthest_move": "O by 0.88 Å", "move_over_0.5_Å": "2 O and 1 Zn", "bonds_broken": "1 Zn–O", "bonds_made": "1 In–O and 2 Zn–O"}, "saddle": {"its_unstable_mode_moves_most": "O", "hydrogen": [{"nearest_O_Å": 0.993, "next_O_Å": 1.82, "between_those_O_Å": 2.8, "nearest_O's_metals": "Ga at 2.02 Å (5 O), In at 2.18 Å (6 O)", "Bader_charge_e": 0.61}], "moving_O's_metals": "Zn at 2.03 Å (4 O), In at 2.14 Å (6 O), Zn at 2.15 Å (5 O)", "atoms_within_3.5_Å_of_the_moving_O_xyz": "O 0.00 0.00 0.00; H -1.41 -0.98 0.61; Zn -0.84 -0.31 -1.82; In -0.45 1.97 0.71; Zn 1.26 -0.55 1.66; In 2.56 0.60 -0.41; O -2.09 -1.50 1.11; O 0.78 1.26 2.44; O 1.51 2.37 -0.57; O 2.56 -1.41 0.23; O 0.46 0.67 -2.85; O -0.02 -1.30 2.91; O -2.13 -1.73 -1.82; O -1.25 3.03 -0.98; O -1.98 1.71 2.22; O -0.21 -3.37 0.60", "imaginary_wavenumber_cm⁻¹": 39}, "end": {"hydrogen_is": "a hydroxyl", "hydrogen": [{"nearest_O_Å": 0.997, "next_O_Å": 1.65, "between_those_O_Å": 2.61, "nearest_O's_metals": "Ga at 2.03 Å (5 O), Ga at 2.10 Å (5 O), In at 2.16 Å (6 O)", "Bader_charge_e": 0.62}]}, "end_over_the_start_eV": {"r²SCAN": 0.43, "HSE06": 0.35, "DD-PBE0": 0.34, "HISS": 0.23, "HSE06, relaxed": 0.35}, "barrier_eV": {"r²SCAN": 0.61, "HSE06": 0.57, "DD-PBE0": 0.56, "HISS": 0.49, "HSE06, relaxed": 0.56}, "barrier's_range_across_methods": {"eV": 0.12, "percent_of_their_mean": 21}, "zero-point_change_eV": 0.01, "rates": {"100 °C": {"prefactor_THz": 3.7, "log10_of_the_rate_per_second": {"r²SCAN": 4.3, "HSE06": 4.9, "DD-PBE0": 5.0, "HISS": 5.9, "HSE06, relaxed": 4.9}, "range_in_decades": 1.6, "H's_rate_over_D's": 1.1}, "250 °C": {"prefactor_THz": 3.9, "log10_of_the_rate_per_second": {"r²SCAN": 6.7, "HSE06": 7.1, "DD-PBE0": 7.2, "HISS": 7.8, "HSE06, relaxed": 7.2}, "range_in_decades": 1.1, "H's_rate_over_D's": 1.1}, "400 °C": {"prefactor_THz": 3.9, "log10_of_the_rate_per_second": {"r²SCAN": 8.0, "HSE06": 8.3, "DD-PBE0": 8.4, "HISS": 8.9, "HSE06, relaxed": 8.4}, "range_in_decades": 0.9, "H's_rate_over_D's": 1.1}}}, {"hop": "the proton moves to another O", "saddles_on_the_way": 2, "at_the_highest": "a rearrangement on the way", "H_moves_Å": [2.72], "film's_change": {"furthest_move": "Ga by 1.72 Å", "move_over_0.5_Å": "1 Ga, 2 Zn and 2 In", "bonds_broken": "1 In–O, 2 Ga–O and 3 Zn–O", "bonds_made": "3 In–O, 1 Ga–O and 2 Zn–O"}, "saddle": {"its_unstable_mode_moves_most": "Ga", "hydrogen": [{"nearest_O_Å": 0.98, "next_O_Å": 1.95, "between_those_O_Å": 2.91, "nearest_O's_metals": "Zn at 2.09 Å (4 O), In at 2.21 Å (6 O)", "Bader_charge_e": 0.58}], "moving_O's_metals": "Zn at 2.04 Å (4 O), In at 2.09 Å (5 O), In at 2.19 Å (6 O)", "atoms_within_3.5_Å_of_the_moving_O_xyz": "O 0.00 0.00 0.00; Zn -1.56 -1.20 0.57; In 1.08 1.35 1.16; In 1.12 -1.64 -0.91; Ga -0.91 1.88 -1.32; O -0.19 -2.68 0.41; O -0.05 2.79 -0.07; O -0.48 0.85 -2.69; O -3.04 0.10 0.63; O 2.62 -0.44 -1.85", "imaginary_wavenumber_cm⁻¹": 123}, "end": {"hydrogen_is": "a hydroxyl", "hydrogen": [{"nearest_O_Å": 0.979, "next_O_Å": 2.13, "between_those_O_Å": 3.1, "nearest_O's_metals": "In at 2.20 Å (6 O), In at 2.20 Å (5 O), In at 2.35 Å (6 O)", "Bader_charge_e": 0.59}]}, "end_over_the_start_eV": {"r²SCAN": 0.12, "HSE06": -0.01, "DD-PBE0": -0.03, "HISS": -0.3, "HSE06, relaxed": 0.0}, "barrier_eV": {"r²SCAN": 0.85, "HSE06": 0.75, "DD-PBE0": 0.74, "HISS": 0.54, "HSE06, relaxed": 0.76}, "barrier's_range_across_methods": {"eV": 0.31, "percent_of_their_mean": 43}, "zero-point_change_eV": 0.06, "rates": {"100 °C": {"prefactor_THz": 0.84, "log10_of_the_rate_per_second": {"r²SCAN": 0.4, "HSE06": 1.8, "DD-PBE0": 1.9, "HISS": 4.6, "HSE06, relaxed": 1.7}, "range_in_decades": 4.2, "H's_rate_over_D's": 1.0}, "250 °C": {"prefactor_THz": 1.2, "log10_of_the_rate_per_second": {"r²SCAN": 3.9, "HSE06": 4.8, "DD-PBE0": 4.9, "HISS": 6.9, "HSE06, relaxed": 4.8}, "range_in_decades": 3.0, "H's_rate_over_D's": 1.0}, "400 °C": {"prefactor_THz": 1.5, "log10_of_the_rate_per_second": {"r²SCAN": 5.8, "HSE06": 6.5, "DD-PBE0": 6.6, "HISS": 8.1, "HSE06, relaxed": 6.5}, "range_in_decades": 2.3, "H's_rate_over_D's": 1.0}}}, {"hop": "the proton moves to another O", "saddles_on_the_way": 3, "at_the_highest": "a rearrangement on the way", "H_moves_Å": [4.01], "film's_change": {"furthest_move": "Ga by 1.81 Å", "move_over_0.5_Å": "1 Ga, 2 In, 5 O and 2 Zn", "bonds_broken": "2 In–O, 3 Ga–O and 2 Zn–O", "bonds_made": "6 In–O, 1 Ga–O and 1 Zn–O"}, "saddle": {"its_unstable_mode_moves_most": "Ga", "hydrogen": [{"nearest_O_Å": 0.968, "next_O_Å": 2.36, "between_those_O_Å": 3.25, "nearest_O's_metals": "Zn at 2.10 Å (4 O), In at 2.25 Å (6 O)", "Bader_charge_e": 0.54}], "moving_O's_metals": "Zn at 2.04 Å (4 O), In at 2.09 Å (5 O), In at 2.17 Å (6 O)", "atoms_within_3.5_Å_of_the_moving_O_xyz": "O 0.00 0.00 0.00; Zn -1.58 -1.18 0.52; In 1.08 1.40 1.12; In 1.11 -1.58 -0.98; Ga -1.00 1.85 -1.38; O -0.19 -2.69 0.33; O -0.12 2.76 -0.14; O -0.52 0.77 -2.71; O -3.03 0.19 0.48; O 2.57 -0.29 -1.93; O 2.47 0.33 2.42; O 2.56 -2.30 0.61", "imaginary_wavenumber_cm⁻¹": 125}, "end": {"hydrogen_is": "a hydroxyl", "hydrogen": [{"nearest_O_Å": 0.993, "next_O_Å": 1.72, "between_those_O_Å": 2.68, "nearest_O's_metals": "In at 2.15 Å (5 O), In at 2.19 Å (6 O), In at 2.31 Å (6 O)", "Bader_charge_e": 0.63}]}, "end_over_the_start_eV": {"r²SCAN": -0.09, "HSE06": -0.3, "DD-PBE0": -0.32, "HISS": -0.66, "HSE06, relaxed": -0.31}, "barrier_eV": {"r²SCAN": 1.01, "HSE06": 1.0, "DD-PBE0": 1.0, "HISS": 0.93, "HSE06, relaxed": 1.01}, "barrier's_range_across_methods": {"eV": 0.09, "percent_of_their_mean": 9}, "zero-point_change_eV": 0.01, "rates": {"100 °C": {"prefactor_THz": 15.0, "log10_of_the_rate_per_second": {"r²SCAN": -0.4, "HSE06": -0.4, "DD-PBE0": -0.3, "HISS": 0.7, "HSE06, relaxed": -0.5}, "range_in_decades": 1.2, "H's_rate_over_D's": 1.0}, "250 °C": {"prefactor_THz": 18.0, "log10_of_the_rate_per_second": {"r²SCAN": 3.5, "HSE06": 3.6, "DD-PBE0": 3.6, "HISS": 4.3, "HSE06, relaxed": 3.5}, "range_in_decades": 0.9, "H's_rate_over_D's": 1.0}, "400 °C": {"prefactor_THz": 20.0, "log10_of_the_rate_per_second": {"r²SCAN": 5.7, "HSE06": 5.8, "DD-PBE0": 5.8, "HISS": 6.4, "HSE06, relaxed": 5.7}, "range_in_decades": 0.7, "H's_rate_over_D's": 1.0}}}, {"hop": "the proton moves to another O", "saddles_on_the_way": 3, "H_moves_Å": [2.51], "film's_change": {"furthest_move": "Ga by 1.76 Å", "move_over_0.5_Å": "1 Ga, 3 Zn, 2 In and 5 O", "bonds_broken": "3 In–O, 2 Ga–O and 3 Zn–O", "bonds_made": "4 In–O, 1 Ga–O and 2 Zn–O"}, "saddle": {"its_unstable_mode_moves_most": "H", "hydrogen": [{"nearest_O_Å": 1.24, "next_O_Å": 1.25, "between_those_O_Å": 2.48, "nearest_O's_metals": "Ga at 1.92 Å (4 O), In at 2.27 Å (6 O), In at 2.33 Å (5 O)", "Bader_charge_e": 0.61}], "atoms_within_3.5_Å_of_the_moving_H_xyz": "H 0.00 0.00 0.00; O 0.03 -0.08 1.24; O 0.16 0.10 -1.23; Zn -1.38 -1.03 -1.68; In 2.33 0.25 1.01; O 1.38 2.18 0.78; Ga -0.54 -1.51 2.38; In -0.52 1.95 2.09; In 2.03 -1.02 -1.98; In 0.37 2.84 -0.97; O 0.91 -2.62 -1.21; O -1.36 2.88 0.37; O 3.26 0.11 -0.84; O -2.94 0.27 -1.75; O -0.16 -3.08 1.54", "imaginary_wavenumber_cm⁻¹": 1088}, "end": {"hydrogen_is": "a hydroxyl", "hydrogen": [{"nearest_O_Å": 0.996, "next_O_Å": 1.77, "between_those_O_Å": 2.75, "nearest_O's_metals": "Zn at 1.99 Å (4 O), In at 2.31 Å (5 O), In at 2.34 Å (5 O)", "Bader_charge_e": 0.62}]}, "end_over_the_start_eV": {"r²SCAN": 0.82, "HSE06": 0.7, "DD-PBE0": 0.69, "HISS": 0.48, "HSE06, relaxed": 0.69}, "barrier_eV": {"r²SCAN": 1.02, "HSE06": 0.93, "DD-PBE0": 0.93, "HISS": 0.79, "HSE06, relaxed": 0.92}, "barrier's_range_across_methods": {"eV": 0.23, "percent_of_their_mean": 25}, "zero-point_change_eV": -0.07, "other_saddles_that_slow_it": [{"over_r²SCAN's_highest_eV": {"r²SCAN": -0.01, "HSE06": 0.08, "DD-PBE0": 0.07, "HISS": 0.14}, "imaginary_wavenumber_cm⁻¹": 125, "zero-point_change_eV": 0.01, "prefactor_THz": {"100 °C": 15.0, "250 °C": 18.0, "400 °C": 20.0}}, {"over_r²SCAN's_highest_eV": {"r²SCAN": -0.14, "HSE06": -0.1, "DD-PBE0": -0.11, "HISS": -0.16}, "imaginary_wavenumber_cm⁻¹": 77, "zero-point_change_eV": 0.03, "prefactor_THz": {"100 °C": 15.0, "250 °C": 20.0, "400 °C": 23.0}}], "rates": {"100 °C": {"prefactor_THz": 250.0, "log10_of_the_rate_per_second": {"r²SCAN": -0.5, "HSE06": -0.4, "DD-PBE0": -0.3, "HISS": 0.7, "HSE06, relaxed": -0.3}, "range_in_decades": 1.2, "H's_rate_over_D's": 1.4}, "250 °C": {"prefactor_THz": 86.0, "log10_of_the_rate_per_second": {"r²SCAN": 3.4, "HSE06": 3.6, "DD-PBE0": 3.6, "HISS": 4.3, "HSE06, relaxed": 3.6}, "range_in_decades": 0.9, "H's_rate_over_D's": 1.5}, "400 °C": {"prefactor_THz": 49.0, "log10_of_the_rate_per_second": {"r²SCAN": 5.5, "HSE06": 5.7, "DD-PBE0": 5.8, "HISS": 6.3, "HSE06, relaxed": 5.7}, "range_in_decades": 0.8, "H's_rate_over_D's": 1.5}}, "notes": ["Its rates, and H's over D's (in r²SCAN), count the other saddles given too, while the barrier and the prefactor beside them are those of r²SCAN's highest alone. A height over it is from single points at both saddles, as the search left them, with spin tested only at a narrow gap. Relaxed HSE06 takes HSE06's."]}], "notes": ["The search ended while the defect was still finding lower forms, so few of this one's hops were tried."]}, {"charge": "−1", "start": {"hydrogen_is": "H on metal", "hydrogen": [{"nearest_O_Å": 2.296, "its_metals": "In at 1.83 Å (5 O), In at 2.01 Å (5 O)", "Bader_charge_e": -0.43}]}, "search": "22 relaxations at neighbouring places, 11 NEBs and 14 saddles", "ionising": "It can give electrons to the conduction band, as it becomes a hydroxyl. In r²SCAN the lowest such way found has its top 0.59 eV over the start. That is only an upper bound, and has no rate, since the band lies well over its true edge at this k-point. That way is lower than any hop that was found at this charge, so in r²SCAN it would probably ionise first.", "hops": [{"hop": "H moves among the metals", "saddles_on_the_way": 1, "H_moves_Å": [4.04], "film's_change": {"furthest_move": "O by 0.99 Å", "move_over_0.5_Å": "7 O, 1 Ga and 1 Zn", "bonds_broken": "1 In–O, 1 Ga–O and 2 Zn–O", "bonds_made": "3 In–O, 1 Ga–O and 1 Zn–O"}, "saddle": {"its_unstable_mode_moves_most": "H", "hydrogen": [{"nearest_O_Å": 1.967, "its_metals": "In at 1.70 Å (5 O)", "Bader_charge_e": -0.22}], "atoms_within_3.5_Å_of_the_moving_H_xyz": "H 0.00 0.00 0.00; In 1.26 -0.02 1.14; O -0.08 1.15 -1.59; O -2.18 -1.42 0.23; O -0.29 -0.41 2.73; O 1.84 -2.14 0.14; Zn 0.78 -2.28 -1.69; O -2.11 1.85 1.04; In -0.88 2.78 -0.78; O 3.00 0.32 -0.37; In 2.06 0.86 -2.22; O -0.95 -1.56 -2.74; In -1.62 -1.95 2.22; In -3.41 0.24 0.18; O 2.19 1.92 1.85; In -1.39 0.42 -3.16", "imaginary_wavenumber_cm⁻¹": 76}, "end": {"hydrogen_is": "H on metal", "hydrogen": [{"nearest_O_Å": 2.516, "its_metals": "Zn at 1.69 Å (3 O), In at 1.88 Å (5 O)", "Bader_charge_e": -0.4}]}, "end_over_the_start_eV": {"r²SCAN": 0.58, "HSE06": 0.57, "DD-PBE0": 0.58, "HISS": 0.58, "HSE06, relaxed": 0.57}, "barrier_eV": {"r²SCAN": 0.95, "HSE06": 0.87, "DD-PBE0": 0.87, "HISS": 0.88, "HSE06, relaxed": 0.87}, "barrier's_range_across_methods": {"eV": 0.08, "percent_of_their_mean": 9}, "zero-point_change_eV": -0.02, "rates": {"100 °C": {"prefactor_THz": 39.0, "log10_of_the_rate_per_second": {"HSE06": 1.9, "DD-PBE0": 1.8, "HISS": 1.7, "HSE06, relaxed": 1.9}, "range_in_decades": 0.2, "H's_rate_over_D's": 1.2}, "250 °C": {"prefactor_THz": 40.0, "log10_of_the_rate_per_second": {"HSE06": 5.2, "DD-PBE0": 5.2, "HISS": 5.1, "HSE06, relaxed": 5.3}, "range_in_decades": 0.1, "H's_rate_over_D's": 1.1}, "400 °C": {"prefactor_THz": 42.0, "log10_of_the_rate_per_second": {"HSE06": 7.1, "DD-PBE0": 7.1, "HISS": 7.0, "HSE06, relaxed": 7.1}, "range_in_decades": 0.1, "H's_rate_over_D's": 1.1}}, "notes": ["At the saddle, in r²SCAN, the highest filled level lies over the conduction edge or within 0.3 eV of it, so in a larger cell the band may take its electrons."]}, {"hop": "H moves among the metals", "saddles_on_the_way": 1, "H_moves_Å": [3.29], "film's_change": {"furthest_move": "O by 2.25 Å", "move_over_0.5_Å": "6 O and 1 Zn", "bonds_broken": "5 In–O and 1 Zn–O", "bonds_made": "3 In–O and 1 Ga–O"}, "saddle": {"its_unstable_mode_moves_most": "H", "hydrogen": [{"nearest_O_Å": 2.365, "its_metals": "Ga at 1.82 Å (4 O), In at 1.84 Å (5 O)", "Bader_charge_e": -0.44}], "atoms_within_3.5_Å_of_the_moving_H_xyz": "H 0.00 0.00 0.00; Ga -1.28 -0.06 -1.30; In 0.76 -1.67 0.11; O -2.25 -0.70 0.21; O 2.12 -0.36 1.11; O 0.26 -0.87 -2.32; O -1.20 1.76 -1.41; O 1.47 2.34 -0.01; In -2.23 0.80 1.66; Zn 1.21 0.83 2.65; In 3.04 0.66 -0.49; In 0.71 2.41 -1.99; O -0.03 -2.53 1.98; O -0.70 -3.11 -0.62; O -0.61 0.20 3.32", "imaginary_wavenumber_cm⁻¹": 70}, "end": {"hydrogen_is": "H on metal", "hydrogen": [{"nearest_O_Å": 2.705, "its_metals": "In at 1.80 Å (4 O), In at 2.27 Å (5 O)", "Bader_charge_e": -0.43}]}, "end_over_the_start_eV": {"r²SCAN": -0.17, "HSE06": -0.25, "DD-PBE0": -0.26, "HISS": -0.4, "HSE06, relaxed": -0.27}, "barrier_eV": {"r²SCAN": 1.06, "HSE06": 1.08, "DD-PBE0": 1.08, "HISS": 1.16, "HSE06, relaxed": 1.07}, "barrier's_range_across_methods": {"eV": 0.1, "percent_of_their_mean": 9}, "zero-point_change_eV": 0.0, "rates": {"100 °C": {"prefactor_THz": 7.8, "log10_of_the_rate_per_second": {"r²SCAN": -1.4, "HSE06": -1.7, "DD-PBE0": -1.7, "HISS": -2.8, "HSE06, relaxed": -1.6}, "range_in_decades": 1.4, "H's_rate_over_D's": 1.0}, "250 °C": {"prefactor_THz": 8.1, "log10_of_the_rate_per_second": {"r²SCAN": 2.7, "HSE06": 2.5, "DD-PBE0": 2.5, "HISS": 1.7, "HSE06, relaxed": 2.6}, "range_in_decades": 1.0, "H's_rate_over_D's": 1.0}, "400 °C": {"prefactor_THz": 8.2, "log10_of_the_rate_per_second": {"r²SCAN": 5.0, "HSE06": 4.8, "DD-PBE0": 4.8, "HISS": 4.2, "HSE06, relaxed": 4.9}, "range_in_decades": 0.8, "H's_rate_over_D's": 1.0}}}]}], "note_on_the_runs": "A run of rough relaxations has up to four, with the time of all and the steps of the longest.", "run_times": ["rough r²SCAN relaxations of a search, in our DFT code, 11 runs (175 atoms): 76 to 618 s each on 8 vCPUs (AMD EPYC).", "rough r²SCAN bands, with their saddles and descents, in our DFT code, 74 runs (175 atoms): 132 to 2,675 s each on 8 vCPUs (AMD EPYC, Intel Xeon).", "rough r²SCAN relaxations of a search, in our DFT code, 5 runs (175 atoms): 142 to 669 s each on 4 vCPUs (AMD EPYC).", "a rough r²SCAN saddle and its descents, in our DFT code (175 atoms): 233 s on 4 vCPUs (AMD EPYC).", "r²SCAN saddle search and single point, in our DFT code, 7 runs (175 atoms): 231 to 471 s each on 8 vCPUs (AMD EPYC, Intel Xeon).", "single points in HSE06, DD-PBE0, HISS, with the search for lower states, in our DFT code, 8 runs (175 atoms): 42 to 56 s each on one H100.", "HSE06 saddle search and single point, in our DFT code, 4 runs (175 atoms): 33 to 37 s each on one H100.", "r²SCAN relaxation and single point, in our DFT code, 6 runs (175 atoms): 153 to 336 s each on 8 vCPUs (AMD EPYC).", "HSE06 relaxation and single point, in our DFT code, 4 runs (175 atoms): 23 to 31 s each on one H100.", "the whole cell's rough r²SCAN force constants, by finite differences, in our DFT code, 9 runs (175 atoms): 217 to 289 s each on one H100.", "single points in HSE06, DD-PBE0, HISS, with the search for lower states, in our DFT code, 4 runs (175 atoms): 55 to 112 s each on one H200.", "HSE06 saddle search and single point, in our DFT code, 2 runs (175 atoms): 37 to 43 s each on one H200.", "HSE06 relaxation and single point, in our DFT code, 2 runs (175 atoms): 28 to 30 s each on one H200.", "the whole cell's rough r²SCAN force constants, by finite differences, in our DFT code, 3 runs (175 atoms): 235 to 243 s each on one H200.", "single points in r²SCAN, HSE06, DD-PBE0, HISS, with the search for lower states, in our DFT code, 7 runs (175 atoms): 43 to 55 s each on one H100."]}